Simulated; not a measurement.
{"formula": "CoPd4Pt4", "space_group": "I4/mmm", "property": "relaxed structure and formation energy", "method": {"name": "r²SCAN", "program": "dft", "known_error": "On magnetic metals in our tests, it missed measured formation enthalpies by 0.08 eV per atom and volumes by 2% on average. Its competing phases and elements may have used any of our builds. Put on one zero, their energies agreed within 0.13 meV per atom in nine of ten, but about one magnetic run in fifty ended in another state."}, "notes": ["A learned potential took the relaxation's first steps, and DFT finished it. No distortion of lower symmetry was looked for, except any that an order of spins or orbitals brings, so the crystal may be unstable against one.", "The values with spin–orbit coupling rest on a further run, with no atom moved and the spins started along c. All the others leave it out.", "The hull is built from a list of measured and predicted phases of these elements, in the same method. Most of those were relaxed by a learned potential and then loosely by DFT, which in a few left the potential's cell as it was.", "In our tests the cohesive energies of 22 transition metals missed by 0.4 eV per atom on average, and a compound carries its elements' errors in proportion.", "The states at the Fermi level are averaged over about 0.1 eV.", "The formation energy is relative to ferromagnetic fcc Co (lower in r²SCAN than its usual form), fcc Pd (ferromagnetic in r²SCAN, unlike the real metal; the moments lower that metal by about 10 meV per Pd atom) and fcc Pt.", "Our list of phases has no other structure of this formula, so none was compared.", "r²SCAN puts the magnetic metals Cr, Fe and Co too low in energy beside many of their compounds, so one that has been made can seem unstable, most of all where that element is among its competing phases. In our tests, the formation energies of CoSb, Co₂P, Zr₂Co, HfCo₂, FeGe, FeSi and Cr₃Si lay about 0.1 to 0.2 eV per atom above measured ones, but those of Pt's alloys with Cr or Fe (CrPt₃, FePt, FePt₃ and Fe₃Pt) lay about as far below.", "r²SCAN can give a metal moments that are too large, or that the real one lacks, and can choose the wrong order."], "values": {"formation_energy_eV_per_atom": -0.061, "energy_above_hull_meV_per_atom": 18, "cohesive_energy_eV_per_atom": 4.93, "band_gap_eV": 0.0, "states_at_fermi_level_per_eV_per_atom": 0.94, "unenhanced_sommerfeld_coefficient_mJ_per_K2_per_mol_of_atoms": 2.22, "density_g_per_cm3": 15.77, "volume_Å3_per_atom": 14.8, "magnetic_order": "ferromagnetic", "kind_of_order_is_decided_in_this_method": true, "net_moment_μB_per_formula_unit": 5.31, "formation_energy_with_spin_orbit_eV_per_atom": -0.056, "band_gap_with_spin_orbit_eV": 0.0, "states_at_fermi_level_with_spin_orbit_per_eV_per_atom": 1.01, "dimensions_of_bonding": 3, "is_polar": false, "nearest_neighbours_Å": {"Pt–Pt": 2.69, "Co–Pd": 2.72}, "neighbours": {"Co": "4 Pd at 2.72 Å and 8 Pt at 2.73 Å [cuboctahedron]", "Pd": "1 Co at 2.72 Å, 6 Pt (4 at 2.74 and 2 at 2.78 Å) and 5 Pd (4 at 2.79 and 1 at 2.82 Å) [cuboctahedron]", "Pt": "4 Pt (2 at 2.69 and 2 at 2.82 Å), 2 Co at 2.73 Å and 6 Pd (4 at 2.74 and 2 at 2.78 Å) [cuboctahedron]"}, "shortest_distances_of_other_pairs_Å": {"Co–Co": 3.91}, "lowest_mixture_of_other_formulas": [{"formula": "Pd5Pt3", "space_group": "R-3m", "share_of_atoms": 0.518, "formation_energy_eV_per_atom": -0.035, "structure_is_from": "Alexandria"}, {"formula": "CoPdPt2", "space_group": "P4/mmm", "share_of_atoms": 0.407, "formation_energy_eV_per_atom": -0.133, "structure_is_by_analogy": true}, {"formula": "CoPd2Pt5", "space_group": "I4/mmm", "share_of_atoms": 0.074, "formation_energy_eV_per_atom": -0.096, "structure_is_by_analogy": true}], "energy_above_that_mixture_meV_per_atom": 18}, "structure": {"cell": {"a": 8.252, "c": 3.911}, "sites": [["Co", "2a", 0, 0, 0], ["Pd", "8i", 0.3291, 0, 0], ["Pt", "8h", 0.337, 0.337, 0]], "relaxed_in": "r²SCAN", "before_relaxation": {"source": "a calculated one from the Alexandria database", "space_group": "I4/mmm", "cell": {"a": 8.324, "c": 3.925}, "sites": [["Co", "2a", 0, 0, 0], ["Pd", "8i", 0.3289, 0, 0], ["Pt", "8h", 0.3373, 0.3373, 0]]}}, "run_times": {"relaxation_and_ground_state": ["The learned potential PET-OMat, first guess at the structure, which DFT may not use (9 atoms): 8 s on 4 vCPUs (AMD EPYC).", "r²SCAN single point, 6 runs (9 atoms): from 12 s (81 k-points, spin-polarised) to 41 s (648 k-points, spin-polarised) on 4 vCPUs (AMD EPYC), summing to 2.1 min.", "r²SCAN single point, 5 runs (spin-polarised): from 11 s (18 atoms, 160 k-points, light settings) to 37 s (18 atoms, 324 k-points) on 16 vCPUs (AMD EPYC), summing to 2.2 min.", "r²SCAN relaxation, 3 runs (spin-polarised, 4 steps): from 14 s (9 atoms, 320 k-points) to 32 s (18 atoms, 324 k-points) on 16 vCPUs (AMD EPYC), summing to 64 s.", "r²SCAN single point with band energies (9 atoms, 648 k-points, bands at 159 k-points, spin-polarised): 12 s on 16 vCPUs (AMD EPYC).", "r²SCAN single point with density of states (9 atoms, 192 k-points, 1,536-point k-mesh for the density of states, spin-polarised): 18 s on 16 vCPUs (AMD EPYC).", "r²SCAN+SOC single point with density of states (9 atoms, 192 k-points, 1,536-point k-mesh for the density of states): 38 s on 16 vCPUs (AMD EPYC).", "Together these used 79 vCPU-minutes."]}}